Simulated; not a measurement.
{"formula": "Li3Al2VO6", "space_group": "C2/m", "property": "relaxed structure and formation energy", "method": {"name": "r²SCAN+U (U = 1 eV on V)", "program": "dft", "known_error": "On oxides and halides with a U in our tests, it missed measured formation enthalpies by 0.03 eV per atom and volumes by 1% on average. Its competing phases and elements may have used any of our builds. Put on one zero, their energies agreed within 0.13 meV per atom in nine of ten, but about one magnetic run in fifty ended in another state."}, "notes": ["A learned potential took the relaxation's first steps, and DFT finished it. No distortion of lower symmetry was looked for, except any that an order of spins or orbitals brings, so the crystal may be unstable against one.", "The hull is built from a list of measured and predicted phases of these elements, in the same method. Most of those were relaxed by a learned potential and then loosely by DFT, which in a few left the potential's cell as it was.", "The energies of the metals with a U, and of O₂, F₂ and Cl₂, each have a shift that is fitted to measured formation enthalpies.", "A label such as Li1 counts that element's sites, in the structure's order.", "The formation energy is relative to bcc Li, fcc Al, V's fitted energy and O₂'s fitted energy.", "Our list of phases has no other structure of this formula, so none was compared.", "The relaxed crystal is itself among the listed phases, one from the Materials Project.", "Its gap is called direct or indirect in the zone of the magnetic cell, which is twice as large as the crystal's primitive cell and folds its bands.", "In our tests on oxides, the gap in r²SCAN with a U missed measured ones by 0.5 eV on average, and was about as often too wide as too narrow.", "r²SCAN+U can choose the wrong magnetic order, or give one to a crystal that really has none."], "caution": "Some of these results are doubtful; see the notes after them.", "values": {"formation_energy_eV_per_atom": -2.834, "energy_above_hull_meV_per_atom": 21, "band_gap_eV": 1.63, "gap_is_direct": true, "least_direct_gap_eV": 1.63, "density_g_per_cm3": 3.66, "volume_Å3_per_atom": 8.39, "magnetic_order": "antiferromagnetic", "kind_of_order_is_decided_in_this_method": true, "net_moment_μB_per_formula_unit": 0.0, "dimensions_of_bonding": 3, "is_polar": false, "nearest_neighbours_Å": {"Al–O": 1.92, "V–O": 2.01, "Li–O": 2.05}, "neighbours": {"Li1": "6 O (2 at 2.06 and 4 at 2.15 Å) [LiO₆ octahedron, angles 83 to 97°]", "Li2": "6 O (2 at 2.05, 2 at 2.15 and 2 at 2.17 Å) [LiO₆ octahedron, angles 83 to 99°]", "Al": "6 O at 1.92 Å [AlO₆ octahedron, angles 84 to 94°]", "V": "6 O (4 at 2.01 and 2 at 2.02 Å) [VO₆ octahedron, angles 84 to 96°]", "O1": "2 Al at 1.92 Å, 1 V at 2.02 Å and 3 Li (1 at 2.06 and 2 at 2.17 Å)", "O2": "2 Al at 1.92 Å, 1 V at 2.01 Å and 3 Li (1 at 2.05 and 2 at 2.15 Å)"}, "shortest_distances_of_other_pairs_Å": {"Li–Li": 2.82, "Al–Al": 2.85, "Al–V": 2.86, "Li–Al": 2.87, "Li–V": 2.89}, "lowest_mixture_of_other_formulas": [{"formula": "LiAlO2", "space_group": "R-3m", "share_of_atoms": 0.667, "formation_energy_eV_per_atom": -3.042, "structure_is_from": "the Materials Project"}, {"formula": "LiVO2", "space_group": "R-3m", "share_of_atoms": 0.333, "formation_energy_eV_per_atom": -2.481, "structure_is_from": "the Materials Project"}], "energy_above_that_mixture_meV_per_atom": 21}, "structure": {"cell": {"a": 4.95, "b": 8.571, "c": 5.022, "beta": 109.15}, "sites": [["Li", "2a", 0, 0, 0], ["Li", "4g", 0, 0.3294, 0], ["Al", "4h", 0, 0.1664, 0.5], ["V", "2d", 0, 0.5, 0.5], ["O", "4i", 0.2245, 0, 0.72], ["O", "8j", 0.2467, 0.3261, 0.7181]], "relaxed_in": "r²SCAN+U (U = 1 eV on V)", "before_relaxation": {"source": "a calculated one from the Materials Project", "space_group": "C2/m", "cell": {"a": 5.022, "b": 8.663, "c": 5.116, "beta": 109.44}, "sites": [["Li", "2a", 0, 0, 0], ["Li", "4g", 0, 0.3308, 0], ["Al", "4h", 0, 0.1661, 0.5], ["V", "2d", 0, 0.5, 0.5], ["O", "4i", 0.2238, 0, 0.7202], ["O", "8j", 0.2482, 0.3259, 0.717]]}}, "notes_on_the_results": {"notes": ["Through its 6 O, each Li shares edges with 6 Li, 4 Al and 2 V, and corners with 4 Al and 2 V. Through its 6 O, Al shares edges with 6 Li, 3 Al and 3 V, and corners with 6 Li. Through its 6 O, V shares edges with 6 Li and 6 Al, and corners with 6 Li.", "Occupations of the d shells' natural orbitals, out of 1 for each spin, with U = 1 eV on V: V, majority 0.99 × 2, 0.26 × 2, 0.12 and minority 0.23, 0.22, 0.10, 0.08 × 2.", "The electrons with a U may settle in several states, and this is the lowest that a search found in this cell."]}, "run_times": {"relaxation_and_ground_state": ["The learned potential PET-OMat, first guess at the structure, which DFT may not use (12 atoms): 9 s on 4 vCPUs (Intel Xeon).", "r²SCAN+U single point, 10 runs: from 5 s (12 atoms, 63 k-points, light settings) to 19 s (12 atoms, 100 k-points, spin-polarised) on 4 vCPUs (Intel Xeon), summing to 2.4 min.", "r²SCAN+U single point, 5 runs (spin-polarised): from 6 s (24 atoms, 32 k-points, light settings) to 15 s (12 atoms, 8×8×8 k-mesh) on 16 vCPUs, summing to 56 s.", "r²SCAN+U search for the lowest filling of the orbitals, 2 runs (spin-polarised, light settings): 19 s (24 atoms, 12 k-points) and 34 s (12 atoms, 3×3×3 k-mesh) on 4 vCPUs (Intel Xeon).", "r²SCAN+U relaxation (12 atoms, 100 k-points, spin-polarised, 6 steps): 6 s on 16 vCPUs (AMD EPYC).", "r²SCAN+U single point with band energies, 3 runs (24 atoms, 256 k-points, spin-polarised): from 13 s (bands at 11 k-points) to 30 s (bands at 25 k-points) on 16 vCPUs (Intel Xeon), summing to 65 s.", "Together these used 47 vCPU-minutes."]}}